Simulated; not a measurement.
{"formula": "RbK2CaI5", "space_group": "Immm", "property": "refractive index and optical absorption", "method": {"name": "r²SCAN+rVV10 by independent particles, moved to HSE06's gap, without excitons, local fields, phonons or spin–orbit coupling", "program": "dft", "known_error": "In our tests on 54 crystals with direct gaps over 1.2 eV, it missed the refractive index measured below the gap by 3% on average, while Abbe numbers were about a quarter too high, and absorption near the edge was often only half the measured."}, "notes": ["If p, d or f levels of I form a band edge, spin–orbit coupling mixes them, which can shrink the spread between polarisations.", "The onsets rest on HSE06's gap, which is too narrow in such halides, and leave out excitons, which lower a real edge and so take back part of that error. In our tests on five, that gap lay from 1.5 eV under the measured edge of absorption to 0.3 above it.", "The remaining notes are on the crystal's structure and ground state.", "The gap of a halide in r²SCAN+rVV10 is typically 25 to 35% too narrow, by our tests.", "With spin–orbit coupling a gap in r²SCAN+rVV10 is usually too narrow, so it needn't be nearer the real one than the gap without."], "caution": "Some of these results are doubtful; see the notes after them.", "structure": {"cell": {"a": 5.865, "b": 8.461, "c": 16.862}, "sites": [["Rb", "2a", 0, 0, 0], ["K", "4j", 0.5, 0, 0.296], ["Ca", "2c", 0.5, 0.5, 0], ["I", "2d", 0.5, 0, 0.5], ["I", "8l", 0, 0.2528, 0.3666]], "relaxed_in": "r²SCAN+rVV10", "starting_structure": "a calculated one from the Alexandria database"}, "values": {"refractive_index_at_long_wavelengths": 1.76, "electronic_permittivity": 3.1, "refractive_index_at_589_nm": 1.81, "refractive_index_at_589_nm_by_polarisation": {"along a": 1.81, "along b": 1.8, "along c": 1.8}, "birefringence_at_long_wavelengths": 0.011, "birefringence_at_589_nm": 0.013, "abbe_number": 24, "onset_of_direct_absorption_at_1_per_μm_eV": 4.67, "onset_above_band_gap_eV": 0.41, "onset_of_direct_absorption_at_10_per_μm_eV": 5.32, "direct_absorption_at_589_nm_per_μm": 0, "efficiency_of_an_ideal_solar_cell_0.5_μm_thick_by_direct_absorption_percent": 0.0}, "ground_state": {"method": "r²SCAN+rVV10", "program": "dft", "energy_above_hull_meV_per_atom": 76, "magnetic_order": "none"}, "notes_on_the_results": {"notes": ["Every transition is moved up by 0.48 eV, which makes the least direct gap 4.31 eV, as in HSE06. The band gap in HSE06 is 4.26 eV, and without phonons nothing is absorbed between the two.", "The transition across r²SCAN+rVV10's least direct gap, at Γ, is allowed: its Kane energy 2|p|²/m is 1.09 eV, as a mean over polarisations (0.00 along a, 3.3 along b and 0.00 along c). That is summed over the 2 transitions within about 0.03 eV of the lowest.", "Direct absorption that is under 1 per μm, but can still matter in a thick piece, begins at the least direct gap of 4.31 eV.", "Some polarisation reaches 1 per μm at 4.37 eV, and at 4.88 eV all of them do, a spread of 0.50 eV. By axis, it is first reached at 4.88 eV along a, 4.37 eV along b and 4.79 eV along c.", "Up to 11 eV, the mean ε₂, smoothed by 0.1 eV, has peaks of 4.0 at 5.8 eV and 5.0 at 7.7 eV.", "Spin–orbit coupling, which is left out, narrows the least direct gap by 0.20 eV, and may move the onsets by as much."]}, "run_times": {"this_property": ["HSE06 single point with band energies (9 atoms, 16 k-points, bands at 2 k-points): 12 s on 16 vCPUs (Intel Xeon).", "r²SCAN+rVV10 single point with independent-particle optics (9 atoms, 48 k-points, 135 bands, k·p interpolation between the k-points): 3.8 min on 4 vCPUs (Intel Xeon).", "r²SCAN+rVV10 single point with independent-particle optics (9 atoms, 48 k-points, 1 k-point for the optics, 36 empty bands): 36 s on 4 vCPUs (Intel Xeon).", "Together these used 21 vCPU-minutes."]}}